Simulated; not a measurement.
{"formula": "SrCaOTe", "space_group": "P4/nmm", "property": "Bader charges", "method": {"name": "r²SCAN, with Bader's analysis of the density", "program": "our DFT code", "known_error": "In our tests on over 100 crystals, our DFT code's and VASP's mean charges of an element differed by 0.01 e in the median, and by about 0.3 e at most, in perchlorates, where our DFT code's match a calculation with all the electrons."}, "notes": ["A Bader charge is not an oxidation state: in a salt it's usually smaller, and in an alloy it also counts how the atoms share the space.", "Our own script averages the atoms' charges, and gives any maximum of the density on a bond between two like atoms of a non-metal or metalloid to those atoms.", "The values leave out spin–orbit coupling.", "The remaining notes are on the crystal's structure and ground state.", "The gap in r²SCAN is typically 20 to 30% too narrow, by our tests.", "With spin–orbit coupling a gap in r²SCAN is usually too narrow, so it needn't be nearer the real one than the gap without."], "values": {"mean_charges_e": {"Sr": 1.47, "Ca": 1.54, "O": -1.53, "Te": -1.48}, "mean_basin_volumes_Å3": {"Sr": 19.4, "Ca": 13.3, "O": 17.1, "Te": 50.3}}, "structure": {"origin_choice": 2, "cell": {"a": 4.604, "c": 9.447}, "sites": [["Sr", "2c", 0.25, 0.25, 0.3251], ["Ca", "2a", 0.75, 0.25, 0], ["O", "2c", 0.25, 0.25, 0.0693], ["Te", "2c", 0.25, 0.25, 0.693]], "relaxed_in": "r²SCAN", "starting_structure": "a calculated one from the Open Quantum Materials Database"}, "ground_state": {"method": "r²SCAN", "program": "our DFT code", "energy_above_hull_meV_per_atom": 97, "magnetic_order": "none"}, "notes_on_the_results": {"notes": ["The remaining notes are on the crystal's structure and ground state.", "The crystal's relaxation began in space group Pbcm with 16 atoms in the primitive cell, and ended within 0.03 Å of the higher symmetry of space group P4/nmm."]}, "run_times": {"this_property": ["Our DFT code, r²SCAN single point with Bader charges (8 atoms, 192 k-points): 11 s on 4 vCPUs (AMD EPYC)."]}}